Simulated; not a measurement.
{"formula": "Sr2MgTeO6", "space_group": "C2/m", "property": "electronic permittivity and Born charges", "method": {"name": "HSE06 perturbation theory, with the ions held, on the structure from r²SCAN", "program": "dft", "known_error": "In our tests of HSE06 on 19 crystals without moments, the electronic permittivity was typically 2% from the measured one, and at worst 35% too low."}, "notes": ["The indices and the reflectance, at normal incidence, hold well below the gap and above the vibrations, and the polarisability is by Clausius and Mossotti's relation. A single permittivity is a mean over directions, and the single index and the reflectance follow from the mean electronic permittivity. The principal indices are listed lowest first, and the birefringence is their spread.", "Tensors have x along a and y in the plane of a and b, and a Born tensor is that of the atom at its site's listed position, with a row for each direction of the field. An element's sites are numbered in the structure's order.", "The structure's stability wasn't tested in HSE06.", "The values leave out spin–orbit coupling.", "The remaining notes are on the crystal's structure and ground state.", "The gap in r²SCAN is typically 20 to 30% too narrow, by our tests."], "structure": {"cell": {"a": 9.694, "b": 5.596, "c": 5.63, "beta": 125.43}, "sites": [["Sr", "4i", 0.2499, 0, 0.7481], ["Mg", "2a", 0, 0, 0], ["Te", "2d", 0, 0.5, 0.5], ["O", "4i", 0.2594, 0, 0.2133], ["O", "8j", 0.024, 0.2584, 0.2842]], "relaxed_in": "r²SCAN", "starting_structure": "a calculated one from the Materials Project"}, "values": {"electronic_permittivity": 3.35, "refractive_index": 1.83, "principal_refractive_indices": [1.826, 1.828, 1.834], "birefringence": 0.007, "reflectance_below_the_gap": 0.086, "electronic_polarisability_Å3_per_formula_unit": 13.0, "electronic_permittivity_tensor": [[3.35, 0, -0.01], [0, 3.34, 0], [-0.01, 0, 3.35]], "born_charges_e": [{"site": "Sr", "mean": 2.53, "tensor": [[2.52, 0, 0], [0, 2.53, 0], [-0.07, 0, 2.55]]}, {"site": "Mg", "mean": 2.49, "tensor": [[2.48, 0, -0.14], [0, 2.48, 0], [0.12, 0, 2.51]]}, {"site": "Te", "mean": 4.63, "tensor": [[4.66, 0, -0.02], [0, 4.62, 0], [0.01, 0, 4.62]]}, {"site": "O1", "mean": -2.03, "tensor": [[-2.22, 0, -0.42], [0, -1.71, 0], [-0.43, 0, -2.16]]}, {"site": "O2", "mean": -2.03, "tensor": [[-1.93, 0.29, 0.25], [0.31, -2.18, -0.33], [0.22, -0.32, -1.98]]}]}, "ground_state": {"method": "r²SCAN", "program": "dft", "energy_above_hull_meV_per_atom": 0, "magnetic_order": "none"}, "run_times": {"this_property": ["HSE06 single point (10 atoms, 3×3×3 k-mesh): 9 s on 16 vCPUs (AMD EPYC).", "HSE06 DFPT permittivity and Born charges with their ground state (10 atoms, 3×3×3 k-mesh): 2.0 min on 16 vCPUs (AMD EPYC).", "Together these used 34 vCPU-minutes."]}}